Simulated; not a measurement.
{"series": "infrared bands: on bare anatase TiO₂(101): MoO₂Cl₂ loses one Cl after another, the first as it arrives from the gas", "what_changes": "the number of ligands already lost", "about": "These values are gathered from the members' own records, and the series may have further members that aren't given here. A pair of members is compared in the methods that have both. The methods disagree on it if two put it in opposite orders, each by more than any stated margin, and it's otherwise too close to tell if one is within that margin. Signs are counted likewise. A percentage is null where the mean size is within the margin. Agreement between methods doesn't show that they're right.", "quantities": [{"quantity": "the harmonic wavenumber of the highest heavy-atom stretch of O on M, after the step, in cm⁻¹", "methods_and_checks": ["Plane-wave PAW DFT on slabs in VASP 6.6.1, with each method's force constants at its own minimum, for the atoms around the named group alone. In the quantity's name, M stands for an added group's central atom, A for one of the face's own atoms other than C, N, O or a chalcogen, and Hal for a halogen. A mean is over r²SCAN+rVV10's modes of that motion, by our code's assignment, whatever their phase or intensity, so neither it nor a highest mode need be where a member's band peaks. The other methods' modes are matched to those. Anharmonicity, which these values lack, lowers a stretch of H by about 4%, or more if it's hydrogen-bonded. Against 27 measured bands of groups on oxides and nitrides, mostly as powders or films, r²SCAN+rVV10's wavenumbers (with anharmonicity for stretches of H, and otherwise harmonic) are a median 1.5% off, or 27 cm⁻¹, with 11 too high. 25 are within 6%, and the worst is 9% off. Of 24 differences of 20 cm⁻¹ or more between like bands, 19 have the right sign, and their median error is 60%. 2 more measured bands couldn't be matched with a calculated one. 1 hadn't finished, and couldn't turn the verdict. That missed our marks, which were a median of 2.5%, nine in ten within 6%, four signs in five, and differences to 50%."], "members": [{"member": "0", "note": "Here it's the highest heavy-atom stretch of O on Mo.", "r²SCAN+rVV10": 1039.0, "rev-vdW-DF2": 1005.0, "PBEsol": 1019.0}, {"member": "1", "note": "Here it's the highest heavy-atom stretch of O on Mo.", "r²SCAN+rVV10": 1036.0, "rev-vdW-DF2": 1001.0, "PBEsol": 1017.0}], "agreement": {"margin": 10.0, "all methods": {"on_each_member's_sign": {"agree": 2, "disagree": 0}, "on_each_pair's_order": {"agree": 0, "disagree": 0, "too_close_to_tell": 1}}, "rev-vdW-DF2 against r²SCAN+rVV10": {"on_each_member's_sign": {"agree": 2, "disagree": 0}, "on_each_pair's_order": {"agree": 0, "disagree": 0, "too_close_to_tell": 1}, "mean_difference": -34.5, "mean_absolute_difference_as_percent_of_the_mean_size": 3.3, "mean_absolute_difference_in_changes_between_members_as_percent_of_their_mean_size": null}, "PBEsol against r²SCAN+rVV10": {"on_each_member's_sign": {"agree": 2, "disagree": 0}, "on_each_pair's_order": {"agree": 0, "disagree": 0, "too_close_to_tell": 1}, "mean_difference": -19.5, "mean_absolute_difference_as_percent_of_the_mean_size": 1.9, "mean_absolute_difference_in_changes_between_members_as_percent_of_their_mean_size": null}}}]}